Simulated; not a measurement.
{"formula": "Pd4SnSi", "space_group": "Pnma", "property": "Mössbauer parameters", "of": {"nucleus": "119Sn"}, "method": {"name": "r²SCAN", "program": "dft", "known_error": "In our tests its isomer shifts missed 27 measured ones by 0.12 mm/s on average, and its splittings were typically a quarter off, and too large for tin(II)."}, "notes": ["The parameters are for atoms at rest. Velocities are for the γ ray of 23.87 keV. The splitting has the sign of eQVzz, for the excited level's tabulated quadrupole moment Q of −132 mb (Stone, IAEA, INDC(NDS)-0833, 2021).", "The isomer shift is against CaSnO₃ or SnO₂, from the density at the nucleus by a straight line that is fitted to the measured shifts of 27 sites. How well it ranks similar crystals hasn't been tested.", "Spin–orbit coupling is left out, which can move the gradients at and beside Sn. In our tests it moved some heavy elements' by next to nothing, and Bi's in Bi₂Se₃ by over half."], "values": {"sites": {"Sn": {"isomer_shift_mm_per_s": 1.68, "quadrupole_splitting_mm_per_s": -1.03, "Vzz_1e21_V_per_m2": 11.7, "asymmetry": 0.61, "Vzz_axis": "along b"}}}, "structure": {"cell": {"a": 6.789, "b": 3.483, "c": 15.909}, "sites": [["Pd", "4c", 0.0032, 0.25, 0.065], ["Pd", "4c", 0.0619, 0.25, 0.7951], ["Pd", "4c", 0.1248, 0.25, 0.3517], ["Pd", "4c", 0.1332, 0.25, 0.5447], ["Sn", "4c", 0.2521, 0.25, 0.1895], ["Si", "4c", 0.2502, 0.25, 0.9439]], "relaxed_in": "r²SCAN", "starting_structure": "a calculated one from the Alexandria database"}, "ground_state": {"method": "r²SCAN", "program": "dft", "energy_above_hull_meV_per_atom": 9, "magnetic_order": "none"}, "notes_on_the_results": {"notes": ["By Löwdin's projections, Sn's valence shell holds 1.39 s and 2.71 p electrons, of which the p orbital along the axis of Vzz holds 0.83 electrons, and the two across it 0.94 each on average. These counts move charge from anions to cations, so they compare only between sites with like neighbours, and to about 0.03 electron. In our tests an imbalance of under 0.2 electron followed the gradient poorly. In a few test crystals an s electron was worth about +3.6 mm/s of shift, and a p electron −0.4."]}, "run_times": {"this_property": ["r²SCAN single point with electric field gradients, 2 runs (24 atoms): 29 s (224 k-points) and 57 s (504 k-points) on 16 vCPUs (Intel Xeon).", "r²SCAN single point (24 atoms, 224 k-points): 1.8 min on 16 vCPUs (Intel Xeon).", "Together these used 51 vCPU-minutes."]}}